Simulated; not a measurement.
{"formula": "NbBrCl3", "space_group": "C2/m", "property": "band gap under pressure", "method": {"name": "r²SCAN+rVV10, from cells of slightly less and more volume with the shape and atoms relaxed, at 0 K", "program": "dft", "known_error": "In our tests of r²SCAN on nine mostly stiff crystals without moments, the gap's dE/d ln V was on average 1.0 eV from the measured one and its dE/dP 7 meV per GPa, though a soft crystal's error per GPa can be many times that."}, "notes": ["Its molecules, chains or layers are only weakly bound to one another, so the modulus, and any slope per GPa, is rough.", "The remaining notes are on the crystal's structure and ground state.", "The gap of a halide in r²SCAN+rVV10 is typically 25 to 35% too narrow, by our tests."], "caution": "Some of these results are doubtful; see the notes after them.", "structure": {"cell": {"a": 12.028, "b": 6.909, "c": 8.225, "beta": 131.37}, "sites": [["Nb", "4g", 0, 0.2215, 0], ["Br", "4i", 0.226, 0, 0.1912], ["Cl", "4i", 0.3172, 0, 0.8438], ["Cl", "8j", 0.0275, 0.2431, 0.3055]], "relaxed_in": "r²SCAN+rVV10", "starting_structure": "a calculated one from the Open Quantum Materials Database"}, "values": {"gap_slope_with_pressure_meV_per_GPa": -43.1, "gap_slope_with_log_volume_eV": 0.68, "least_direct_gap_slope_with_log_volume_eV": 0.57, "hydrostatic_bulk_modulus_GPa": 15.7}, "ground_state": {"method": "r²SCAN+rVV10", "program": "dft", "energy_above_hull_meV_per_atom": 3, "band_gap_eV": 1.21, "magnetic_order": "none"}, "notes_on_the_results": {"notes": ["With 2% less and more volume (steps of 0.02 in ln V), and the shape and atoms relaxed, the pressure changes by +0.35 and −0.28 GPa, which is a bulk modulus of 15.7 GPa. Each 1% of volume changes a by 0.49%, b by 0.09% and c by 0.28%, and the angles too.", "The r²SCAN+rVV10 gap changes by −14 meV when squeezed and by +13 meV when stretched, so dE/d ln V is 0.68 eV and dE/dP is −43.1 meV per GPa.", "The least direct gap changes by −12 meV when squeezed and by +11 meV when stretched, so its dE/d ln V is 0.57 eV and its dE/dP is −36.0 meV per GPa.", "A slope of under 1 eV in the volume is within the method's error, so even its sign is unsure."]}, "run_times": {"this_property": ["r²SCAN+rVV10 relaxation in a fixed cell, 9 runs (10 atoms, 144 k-points): from 6 s (1 step) to 17 s (5 steps) on 16 vCPUs (Intel Xeon), summing to 1.9 min.", "r²SCAN+rVV10 single point with band energies, 3 runs (10 atoms, 45 k-points): from 4 s to 8 s (both of those: bands at 61 k-points) on 16 vCPUs (Intel Xeon), summing to 19 s.", "Together these used 35 vCPU-minutes."]}}